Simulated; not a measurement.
{"formula": "Ca2YBiO6", "space_group": "R-3", "property": "band gap", "method": {"name": "HSE06, without phonons or spin–orbit coupling, but for the values that name the coupling", "program": "dft", "known_error": "In our tests on 150 semiconductors to which it gave 1 to 4 eV, HSE06 missed the measured gap by 0.3 eV on average, and was up to about 1 eV too narrow in ionic ones."}, "notes": ["The change that spin–orbit coupling makes to the gap is from HSE06 made self-consistent with it.", "Coordinates of k are in the reciprocal axes of the conventional cell."], "caution": "The crystal's structure or ground state is in some doubt; see the notes after the results.", "values": {"band_gap_eV": 3.95, "gap_type": "indirect", "valence_top_at": "zone-boundary point k = (0.5, 0, 0.5)", "conduction_bottom_at": "Γ", "least_direct_gap_eV": 4.2, "least_direct_gap_at": "Γ", "band_gap_with_spin_orbit_eV": 3.98, "least_direct_gap_with_spin_orbit_eV": 4.23}, "structure": {"cell": {"a": 5.853, "c": 14.456}, "sites": [["Ca", "6c", 0, 0, 0.2774], ["Y", "3a", 0, 0, 0], ["Bi", "3b", 0, 0, 0.5], ["O", "18f", 0.0277, 0.4045, 0.2545]], "relaxed_in": "r²SCAN", "starting_structure": "a calculated one from the Alexandria database"}, "ground_state": {"method": "r²SCAN", "program": "dft", "energy_above_hull_meV_per_atom": 18, "band_gap_eV": 2.91, "band_gap_with_spin_orbit_eV": 2.95, "magnetic_order": "none"}, "notes_on_the_results": {"notes": ["The remaining notes are on the crystal's structure and ground state.", "Another structure of this formula, one from Alexandria in space group R3, lies 18 meV per atom below the crystal."]}, "run_times": {"this_property": ["HSE06 single point with band energies, 2 runs (10 atoms): 12 s (3×3×3 k-mesh, bands at 1 k-point) and 15 s (4×4×4 k-mesh, bands at 2 k-points) on 16 vCPUs (AMD EPYC).", "HSE06+SOC single point with band energies (10 atoms, 3×3×3 k-mesh, bands at 1 k-point): 46 s on 16 vCPUs (AMD EPYC).", "Together these used 19 vCPU-minutes."]}}